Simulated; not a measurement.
{"material": "amorphous Nb₀.₆Al₀.₄O₂.₁ on GaN", "family": "amorphous insulators on GaN and silicon carbide", "design": {"channel": "GaN", "host": "Nb", "guest": "Al", "share": 0.4, "nitrogen": 0}, "what": "one periodic stack of amorphous Nb₀.₆Al₀.₄O₂.₁ and GaN(0001), with two interfaces", "formula": "Al14Ga120Nb22H18N120O85", "method": "Quenched from the melt with the learned potential PET-MAD, and partly relaxed in r²SCAN with the channel's inner planes held. The barriers use this stack's line-up, HSE06 edges for the channel, and dielectric-dependent PBE0 edges for the vibrating glass. The channel is two mirrored halves, whose backs are capped with hydrogen and face each other across a gap.", "check_against_measurements": {"summary": "Barriers for holes were compared with 18 photoemission values from three groups, mostly of simple oxides on GaN. A change of insulator within one group's values was 0.63 eV off, against 1.03 eV for predicting no change, but among the metal oxides alone it was hardly better than predicting no change. Barriers for electrons failed the same check (1.6 eV off, no better than no change), and oxynitrides, the interface's own dipole and the other properties are unchecked.", "properties": {"barrier for holes": {"bar": "missed, with an error in a change of 0.63 eV, where 0.5 was allowed and predicting no change gives 1.03", "least_change_taken_as_resolved": "0.65 eV"}}, "failed": {"barrier for electrons": "an error in a change of 1.63 eV, against a bar of 0.50 and 1.60 for predicting no change"}}, "known_limit": "Against 12 measured cases on GaN and SiC, ten of this method's conduction edges were within about 0.8 eV, as often high as low. MgO's was about 3 eV too low, and that of an oxide of Al and Ti 1.5 eV too high. So a change in the barrier for electrons between insulators was no better than predicting none.", "caveats": ["By our own rule, a cell is partly crystallised if its cations' strongest Bragg peak is over half a perfect crystal's. Glassy ones have 0.15 to 0.4 of it, and some lie between.", "The hybrid's gaps of these glasses can miss those of real films by about 2 eV either way. Silica's is 9.9 eV against a measured 8.9 (Afanas'ev and Stesmans, 2000), and MgO's barriers on GaN are 2.3 eV for holes and 0.1 for electrons, against a measured 1.2 and 2.8 (Supardan and colleagues, 2019)."], "quench_ps": 13.8, "partly_crystallised": false, "strongest_bragg_peak_of_the_cations": 0.215, "barriers_ev": {"electrons": 1.193, "holes": 1.277}, "r2scan_gap_at_one_k_point_ev": 2.427, "largest_force_left_ev_angstrom": 0.149, "structure_from_learned_potential": {"lattice_angstrom": [[9.567, 5.524, 0.0], [-9.567, 5.524, 0.0], [0.0, 0.0, 50.994]], "sites_fractional": [["Ga", 0.9995, 0.5042, 0.5494], ["Ga", 0.1716, 0.8314, 0.5503], ["Ga", 0.9997, 0.0005, 0.5487], ["Ga", 0.1752, 0.3318, 0.5486], ["Ga", 0.3328, 0.661, 0.5476], ["Ga", 0.3305, 0.1644, 0.5517], ["Ga", 0.4994, 0.5004, 0.5524], ["Ga", 0.6694, 0.8348, 0.5492], ["Ga", 0.5009, 0.9985, 0.5505], ["Ga", 0.6598, 0.3253, 0.5514], ["Ga", 0.8344, 0.6662, 0.5518], ["Ga", 0.8345, 0.165, 0.5497], ["N", 0.168, 0.6657, 0.5363], ["N", 0.336, 0.9995, 0.538], ["N", 0.1673, 0.1627, 0.5363], ["N", 0.3402, 0.5021, 0.5358], ["N", 0.501, 0.8325, 0.5377], ["N", 0.4966, 0.3326, 0.5394], ["N", 0.6691, 0.6666, 0.538], ["N", 0.8338, 0.0005, 0.5367], ["N", 0.6669, 0.1637, 0.5373], ["N", 0.8255, 0.4954, 0.5383], ["N", 0.0028, 0.8315, 0.5387], ["N", 0.0034, 0.3346, 0.5392], ["Ga", 0.1668, 0.6668, 0.4986], ["Ga", 0.3338, 0.0002, 0.4997], ["Ga", 0.1674, 0.1661, 0.4988], ["Ga", 0.3352, 0.5005, 0.4985], ["Ga", 0.5004, 0.8337, 0.4992], ["Ga", 0.4991, 0.3335, 0.5004], ["Ga", 0.6668, 0.6659, 0.4998], ["Ga", 0.8334, 0.0002, 0.4988], ["Ga", 0.6664, 0.1663, 0.4993], ["Ga", 0.8312, 0.4993, 0.4998], ["Ga", 0.0002, 0.8326, 0.4998], ["Ga", 0.0007, 0.3336, 0.4998], ["N", 0.0, 0.5, 0.4867], ["N", 0.1667, 0.8333, 0.4867], ["N", 0.0, 0.0, 0.4867], ["N", 0.1667, 0.3333, 0.4867], ["N", 0.3333, 0.6667, 0.4867], ["N", 0.3333, 0.1667, 0.4867], ["N", 0.5, 0.5, 0.4867], ["N", 0.6667, 0.8333, 0.4867], ["N", 0.5, 0.0, 0.4867], ["N", 0.6667, 0.3333, 0.4867], ["N", 0.8333, 0.6667, 0.4867], ["N", 0.8333, 0.1667, 0.4867], ["Ga", 0.0, 0.5, 0.4484], ["Ga", 0.1667, 0.8333, 0.4484], ["Ga", 0.0, 0.0, 0.4484], ["Ga", 0.1667, 0.3333, 0.4484], ["Ga", 0.3333, 0.6667, 0.4484], ["Ga", 0.3333, 0.1667, 0.4484], ["Ga", 0.5, 0.5, 0.4484], ["Ga", 0.6667, 0.8333, 0.4484], ["Ga", 0.5, 0.0, 0.4484], ["Ga", 0.6667, 0.3333, 0.4484], ["Ga", 0.8333, 0.6667, 0.4484], ["Ga", 0.8333, 0.1667, 0.4484], ["N", 0.1667, 0.6667, 0.4358], ["N", 0.3333, 1.0, 0.4358], ["N", 0.1667, 0.1667, 0.4358], ["N", 0.3333, 0.5, 0.4358], ["N", 0.5, 0.8333, 0.4358], ["N", 0.5, 0.3333, 0.4358], ["N", 0.6667, 0.6667, 0.4358], ["N", 0.8333, 1.0, 0.4358], ["N", 0.6667, 0.1667, 0.4358], ["N", 0.8333, 0.5, 0.4358], ["N", 0.0, 0.8333, 0.4358], ["N", 1.0, 0.3333, 0.4358], ["Ga", 0.1667, 0.6667, 0.3974], ["Ga", 0.3333, 1.0, 0.3974], ["Ga", 0.1667, 0.1667, 0.3974], ["Ga", 0.3333, 0.5, 0.3974], ["Ga", 0.5, 0.8333, 0.3974], ["Ga", 0.5, 0.3333, 0.3974], ["Ga", 0.6667, 0.6667, 0.3974], ["Ga", 0.8333, 1.0, 0.3974], ["Ga", 0.6667, 0.1667, 0.3974], ["Ga", 0.8333, 0.5, 0.3974], ["Ga", 0.0, 0.8333, 0.3974], ["Ga", 1.0, 0.3333, 0.3974], ["N", 0.0, 0.5, 0.3849], ["N", 0.1667, 0.8333, 0.3849], ["N", 0.0, 0.0, 0.3849], ["N", 0.1667, 0.3333, 0.3849], ["N", 0.3333, 0.6667, 0.3849], ["N", 0.3333, 0.1667, 0.3849], ["N", 0.5, 0.5, 0.3849], ["N", 0.6667, 0.8333, 0.3849], ["N", 0.5, 0.0, 0.3849], ["N", 0.6667, 0.3333, 0.3849], ["N", 0.8333, 0.6667, 0.3849], ["N", 0.8333, 0.1667, 0.3849], ["Ga", 0.0, 0.5, 0.3465], ["Ga", 0.1667, 0.8333, 0.3465], ["Ga", 0.0, 0.0, 0.3465], ["Ga", 0.1667, 0.3333, 0.3465], ["Ga", 0.3333, 0.6667, 0.3465], ["Ga", 0.3333, 0.1667, 0.3465], ["Ga", 0.5, 0.5, 0.3465], ["Ga", 0.6667, 0.8333, 0.3465], ["Ga", 0.5, 0.0, 0.3465], ["Ga", 0.6667, 0.3333, 0.3465], ["Ga", 0.8333, 0.6667, 0.3465], ["Ga", 0.8333, 0.1667, 0.3465], ["N", 0.1667, 0.6667, 0.3339], ["N", 0.3333, 1.0, 0.3339], ["N", 0.1667, 0.1667, 0.3339], ["N", 0.3333, 0.5, 0.3339], ["N", 0.5, 0.8333, 0.3339], ["N", 0.5, 0.3333, 0.3339], ["N", 0.6667, 0.6667, 0.3339], ["N", 0.8333, 1.0, 0.3339], ["N", 0.6667, 0.1667, 0.3339], ["N", 0.8333, 0.5, 0.3339], ["N", 0.0, 0.8333, 0.3339], ["N", 1.0, 0.3333, 0.3339], ["H", 0.3333, 1.0, 0.3139], ["H", 0.1667, 0.1667, 0.3139], ["H", 0.3333, 0.5, 0.3139], ["H", 0.5, 0.8333, 0.3139], ["H", 0.6667, 0.6667, 0.3139], ["H", 0.6667, 0.1667, 0.3139], ["H", 0.8333, 0.5, 0.3139], ["H", 0.0, 0.8333, 0.3139], ["H", 1.0, 0.3333, 0.3139], ["Ga", 0.9947, 0.5019, 0.9999], ["Ga", 0.1672, 0.8332, 0.9985], ["Ga", 0.0001, 0.0054, 0.0007], ["Ga", 0.1624, 0.3363, 0.0027], ["Ga", 0.3278, 0.6674, 0.0006], ["Ga", 0.329, 0.172, 0.0007], ["Ga", 0.5018, 0.5037, 0.0002], ["Ga", 0.6613, 0.8348, 0.0023], ["Ga", 0.4983, 0.0036, 0.0004], ["Ga", 0.6588, 0.3351, 0.0], ["Ga", 0.8323, 0.6701, 0.9998], ["Ga", 0.8276, 0.1734, 0.9983], ["N", 0.1625, 0.6685, 0.0134], ["N", 0.3306, 0.0041, 0.0117], ["N", 0.1637, 0.1702, 0.0141], ["N", 0.3341, 0.5035, 0.0125], ["N", 0.494, 0.8353, 0.0131], ["N", 0.4955, 0.336, 0.0135], ["N", 0.6668, 0.6701, 0.0136], ["N", 0.8306, 0.0051, 0.0114], ["N", 0.6615, 0.1694, 0.0128], ["N", 0.8273, 0.5014, 0.012], ["N", 0.0017, 0.8372, 0.0113], ["N", 0.9936, 0.3336, 0.0132], ["Ga", 0.166, 0.667, 0.0509], ["Ga", 0.3328, 0.0004, 0.0504], ["Ga", 0.1668, 0.1672, 0.0516], ["Ga", 0.3343, 0.5009, 0.0509], ["Ga", 0.4986, 0.8334, 0.0512], ["Ga", 0.4997, 0.3337, 0.0511], ["Ga", 0.6669, 0.6664, 0.0512], ["Ga", 0.8335, 0.0017, 0.0505], ["Ga", 0.6663, 0.1671, 0.0508], ["Ga", 0.8326, 0.5, 0.0505], ["Ga", 0.0008, 0.8336, 0.0503], ["Ga", 0.9983, 0.3331, 0.051], ["N", 0.0, 0.5, 0.0635], ["N", 0.1667, 0.8333, 0.0635], ["N", 0.0, 0.0, 0.0635], ["N", 0.1667, 0.3333, 0.0635], ["N", 0.3333, 0.6667, 0.0635], ["N", 0.3333, 0.1667, 0.0635], ["N", 0.5, 0.5, 0.0635], ["N", 0.6667, 0.8333, 0.0635], ["N", 0.5, 0.0, 0.0635], ["N", 0.6667, 0.3333, 0.0635], ["N", 0.8333, 0.6667, 0.0635], ["N", 0.8333, 0.1667, 0.0635], ["Ga", 0.0, 0.5, 0.1019], ["Ga", 0.1667, 0.8333, 0.1019], ["Ga", 0.0, 0.0, 0.1019], ["Ga", 0.1667, 0.3333, 0.1019], ["Ga", 0.3333, 0.6667, 0.1019], ["Ga", 0.3333, 0.1667, 0.1019], ["Ga", 0.5, 0.5, 0.1019], ["Ga", 0.6667, 0.8333, 0.1019], ["Ga", 0.5, 0.0, 0.1019], ["Ga", 0.6667, 0.3333, 0.1019], ["Ga", 0.8333, 0.6667, 0.1019], ["Ga", 0.8333, 0.1667, 0.1019], ["N", 0.1667, 0.6667, 0.1144], ["N", 0.3333, 1.0, 0.1144], ["N", 0.1667, 0.1667, 0.1144], ["N", 0.3333, 0.5, 0.1144], ["N", 0.5, 0.8333, 0.1144], ["N", 0.5, 0.3333, 0.1144], ["N", 0.6667, 0.6667, 0.1144], ["N", 0.8333, 1.0, 0.1144], ["N", 0.6667, 0.1667, 0.1144], ["N", 0.8333, 0.5, 0.1144], ["N", 0.0, 0.8333, 0.1144], ["N", 1.0, 0.3333, 0.1144], ["Ga", 0.1667, 0.6667, 0.1528], ["Ga", 0.3333, 1.0, 0.1528], ["Ga", 0.1667, 0.1667, 0.1528], ["Ga", 0.3333, 0.5, 0.1528], ["Ga", 0.5, 0.8333, 0.1528], ["Ga", 0.5, 0.3333, 0.1528], ["Ga", 0.6667, 0.6667, 0.1528], ["Ga", 0.8333, 1.0, 0.1528], ["Ga", 0.6667, 0.1667, 0.1528], ["Ga", 0.8333, 0.5, 0.1528], ["Ga", 0.0, 0.8333, 0.1528], ["Ga", 1.0, 0.3333, 0.1528], ["N", 0.0, 0.5, 0.1653], ["N", 0.1667, 0.8333, 0.1653], ["N", 0.0, 0.0, 0.1653], ["N", 0.1667, 0.3333, 0.1653], ["N", 0.3333, 0.6667, 0.1653], ["N", 0.3333, 0.1667, 0.1653], ["N", 0.5, 0.5, 0.1653], ["N", 0.6667, 0.8333, 0.1653], ["N", 0.5, 0.0, 0.1653], ["N", 0.6667, 0.3333, 0.1653], ["N", 0.8333, 0.6667, 0.1653], ["N", 0.8333, 0.1667, 0.1653], ["Ga", 0.0, 0.5, 0.2037], ["Ga", 0.1667, 0.8333, 0.2037], ["Ga", 0.0, 0.0, 0.2037], ["Ga", 0.1667, 0.3333, 0.2037], ["Ga", 0.3333, 0.6667, 0.2037], ["Ga", 0.3333, 0.1667, 0.2037], ["Ga", 0.5, 0.5, 0.2037], ["Ga", 0.6667, 0.8333, 0.2037], ["Ga", 0.5, 0.0, 0.2037], ["Ga", 0.6667, 0.3333, 0.2037], ["Ga", 0.8333, 0.6667, 0.2037], ["Ga", 0.8333, 0.1667, 0.2037], ["N", 0.1667, 0.6667, 0.2163], ["N", 0.3333, 1.0, 0.2163], ["N", 0.1667, 0.1667, 0.2163], ["N", 0.3333, 0.5, 0.2163], ["N", 0.5, 0.8333, 0.2163], ["N", 0.5, 0.3333, 0.2163], ["N", 0.6667, 0.6667, 0.2163], ["N", 0.8333, 1.0, 0.2163], ["N", 0.6667, 0.1667, 0.2163], ["N", 0.8333, 0.5, 0.2163], ["N", 0.0, 0.8333, 0.2163], ["N", 1.0, 0.3333, 0.2163], ["H", 0.3333, 1.0, 0.2363], ["H", 0.1667, 0.1667, 0.2363], ["H", 0.3333, 0.5, 0.2363], ["H", 0.5, 0.8333, 0.2363], ["H", 0.6667, 0.6667, 0.2363], ["H", 0.6667, 0.1667, 0.2363], ["H", 0.8333, 0.5, 0.2363], ["H", 0.0, 0.8333, 0.2363], ["H", 1.0, 0.3333, 0.2363], ["O", 0.3206, 0.2136, 0.9655], ["Al", 0.4734, 0.3377, 0.9468], ["O", 0.9961, 0.5918, 0.7783], ["O", 0.5144, 0.2744, 0.7982], ["O", 0.5589, 0.5539, 0.5878], ["O", 0.1799, 0.439, 0.7968], ["O", 0.3756, 0.2529, 0.8733], ["O", 0.4893, 0.2209, 0.9214], ["O", 0.9965, 0.1864, 0.9232], ["O", 0.2211, 0.9744, 0.8693], ["O", 0.0789, 0.8898, 0.6214], ["O", 0.795, 0.8768, 0.9234], ["Nb", 0.3489, 0.5972, 0.788], ["Nb", 0.6846, 0.7027, 0.9463], ["O", 0.9848, 0.9525, 0.8389], ["O", 0.173, 0.3241, 0.8442], ["O", 0.1923, 0.4951, 0.9202], ["O", 0.0044, 0.5036, 0.965], ["Al", 0.5758, 0.4581, 0.7953], ["Al", 0.375, 0.4359, 0.6994], ["O", 0.925, 0.1749, 0.8193], ["Nb", 0.8625, 0.0175, 0.8393], ["O", 0.6544, 0.472, 0.6469], ["Nb", 0.664, 0.1456, 0.6056], ["O", 0.1804, 0.0893, 0.9164], ["O", 0.7947, 0.3604, 0.6738], ["Nb", 0.6595, 0.4443, 0.7269], ["Nb", 0.4222, 0.0842, 0.8026], ["Al", 0.0127, 0.7216, 0.6056], ["O", 0.5699, 0.7129, 0.6351], ["O", 0.3468, 0.5437, 0.7206], ["O", 0.8547, 0.7007, 0.589], ["Al", 0.8023, 0.4497, 0.6461], ["O", 0.6237, 0.2558, 0.7269], ["O", 0.99, 0.5494, 0.5833], ["O", 0.9617, 0.5899, 0.6314], ["O", 0.0972, 0.4116, 0.6154], ["O", 0.6266, 0.8001, 0.9668], ["O", 0.3399, 0.9404, 0.9141], ["Nb", 0.0438, 0.5283, 0.7467], ["O", 0.8024, 0.1462, 0.5861], ["O", 0.4139, 0.7692, 0.6832], ["O", 0.5379, 0.5094, 0.9643], ["O", 0.7036, 0.0962, 0.7547], ["Al", 0.3382, 0.8066, 0.598], ["O", 0.4287, 0.7441, 0.9203], ["O", 0.3377, 0.7669, 0.6308], ["O", 0.1851, 0.8052, 0.5866], ["O", 0.6841, 0.8871, 0.8298], ["O", 0.6113, 0.3136, 0.9645], ["Al", 0.1259, 0.9191, 0.8397], ["Al", 0.787, 0.2031, 0.6668], ["O", 0.79, 0.1921, 0.9637], ["Nb", 0.3276, 0.6974, 0.7158], ["O", 0.3881, 0.5386, 0.876], ["O", 0.0015, 0.0326, 0.5841], ["Al", 0.0628, 0.3504, 0.8221], ["Nb", 0.3564, 0.3859, 0.854], ["O", 0.0389, 0.0586, 0.9656], ["O", 0.5035, 0.0005, 0.8228], ["O", 0.4219, 0.0125, 0.7705], ["Nb", 0.6721, 0.6208, 0.6655], ["Nb", 0.357, 0.8456, 0.9435], ["O", 0.1628, 0.1948, 0.6333], ["Nb", 0.8238, 0.0454, 0.9115], ["O", 0.9863, 0.3395, 0.7439], ["Nb", 0.3797, 0.5582, 0.9121], ["O", 0.247, 0.6252, 0.7586], ["Al", 0.5232, 0.8539, 0.8166], ["Al", 0.2643, 0.4783, 0.6008], ["O", 0.776, 0.1434, 0.7001], ["Nb", 0.9333, 0.5751, 0.8132], ["Nb", 0.146, 0.3362, 0.6532], ["O", 0.4682, 0.531, 0.7826], ["O", 0.2563, 0.3516, 0.5803], ["O", 0.2062, 0.5276, 0.6669], ["O", 0.4808, 0.385, 0.7149], ["O", 0.4866, 0.5692, 0.6766], ["O", 0.8257, 0.6913, 0.9636], ["O", 0.3016, 0.6549, 0.9642], ["O", 0.9572, 0.2386, 0.6584], ["O", 0.8478, 0.0546, 0.875], ["O", 0.458, 0.8564, 0.7318], ["Nb", 0.1552, 0.2031, 0.944], ["O", 0.671, 0.0673, 0.9162], ["O", 0.4828, 0.4481, 0.8281], ["Nb", 0.3205, 0.0904, 0.8979], ["O", 0.6106, 0.2547, 0.5855], ["O", 0.9696, 0.4416, 0.8275], ["O", 0.4972, 0.9863, 0.9632], ["O", 0.2423, 0.0194, 0.8148], ["O", 0.3436, 0.3706, 0.9279], ["O", 0.1323, 0.6442, 0.7171], ["Nb", 0.6864, 0.7095, 0.6067], ["Nb", 0.3831, 0.6601, 0.6521], ["O", 0.1544, 0.3516, 0.9659], ["O", 0.2954, 0.1127, 0.5866], ["O", 0.4919, 0.9658, 0.5881], ["O", 0.2092, 0.8355, 0.963], ["O", 0.041, 0.74, 0.8311], ["O", 0.3261, 0.6481, 0.5846], ["O", 0.7378, 0.5999, 0.6984], ["O", 0.8036, 0.3373, 0.6208], ["O", 0.7506, 0.5332, 0.8107], ["O", 0.6942, 0.8459, 0.5857], ["Al", 0.9739, 0.4585, 0.6115], ["O", 0.8589, 0.4633, 0.7317], ["Nb", 0.6827, 0.2265, 0.9384], ["Nb", 0.7847, 0.2367, 0.7299], ["Nb", 0.1408, 0.0651, 0.6076], ["O", 0.578, 0.6028, 0.9173], ["O", 0.6516, 0.4863, 0.7607], ["O", 0.8026, 0.3635, 0.9202], ["O", 0.5163, 0.8249, 0.7825], ["Al", 0.5341, 0.9511, 0.7598], ["O", 0.3347, 0.4848, 0.6318], ["Al", 0.1441, 0.4994, 0.9526], ["O", 0.8022, 0.7461, 0.641], ["O", 0.6633, 0.0995, 0.6414], ["O", 0.2298, 0.3104, 0.6827], ["O", 0.3821, 0.6822, 0.8214]]}, "structure_after_r2scan": {"lattice_angstrom": [[9.567, 5.524, 0.0], [-9.567, 5.524, 0.0], [0.0, 0.0, 50.994]], "sites_fractional": [["Ga", 0.9993, 0.5002, 0.5486], ["Ga", 0.1706, 0.8288, 0.5505], ["Ga", 0.0005, 0.0004, 0.5487], ["Ga", 0.1736, 0.3297, 0.5488], ["Ga", 0.3324, 0.659, 0.5479], ["Ga", 0.3308, 0.1626, 0.5513], ["Ga", 0.5036, 0.501, 0.5518], ["Ga", 0.6696, 0.8333, 0.5491], ["Ga", 0.5009, 0.9972, 0.5507], ["Ga", 0.6609, 0.3244, 0.5513], ["Ga", 0.8367, 0.6654, 0.5515], ["Ga", 0.8341, 0.1636, 0.5498], ["N", 0.1685, 0.6645, 0.5362], ["N", 0.3355, 0.9973, 0.5382], ["N", 0.1681, 0.1622, 0.5362], ["N", 0.3406, 0.4997, 0.5364], ["N", 0.5007, 0.8307, 0.5379], ["N", 0.4975, 0.3313, 0.5392], ["N", 0.6716, 0.6668, 0.5378], ["N", 0.8339, 0.9994, 0.5368], ["N", 0.6664, 0.162, 0.5373], ["N", 0.8259, 0.4945, 0.538], ["N", 0.0039, 0.8314, 0.5386], ["N", 0.0025, 0.3315, 0.5385], ["Ga", 0.167, 0.6669, 0.4987], ["Ga", 0.3337, 0.9999, 0.4998], ["Ga", 0.1674, 0.1662, 0.4988], ["Ga", 0.3351, 0.5001, 0.4988], ["Ga", 0.5003, 0.8336, 0.4993], ["Ga", 0.4994, 0.3333, 0.5002], ["Ga", 0.6673, 0.6662, 0.4996], ["Ga", 0.8334, 0.0002, 0.4989], ["Ga", 0.6664, 0.1661, 0.4994], ["Ga", 0.8311, 0.4992, 0.4997], ["Ga", 0.0005, 0.8327, 0.4998], ["Ga", 0.0004, 0.333, 0.4996], ["N", 0.0, 0.5, 0.4867], ["N", 0.1667, 0.8333, 0.4867], ["N", 0.0, 0.0, 0.4867], ["N", 0.1667, 0.3333, 0.4867], ["N", 0.3333, 0.6667, 0.4867], ["N", 0.3333, 0.1667, 0.4867], ["N", 0.5, 0.5, 0.4867], ["N", 0.6667, 0.8333, 0.4867], ["N", 0.5, 0.0, 0.4867], ["N", 0.6667, 0.3333, 0.4867], ["N", 0.8333, 0.6667, 0.4867], ["N", 0.8333, 0.1667, 0.4867], ["Ga", 0.0, 0.5, 0.4484], ["Ga", 0.1667, 0.8333, 0.4484], ["Ga", 0.0, 0.0, 0.4484], ["Ga", 0.1667, 0.3333, 0.4484], ["Ga", 0.3333, 0.6667, 0.4484], ["Ga", 0.3333, 0.1667, 0.4484], ["Ga", 0.5, 0.5, 0.4484], ["Ga", 0.6667, 0.8333, 0.4484], ["Ga", 0.5, 0.0, 0.4484], ["Ga", 0.6667, 0.3333, 0.4484], ["Ga", 0.8333, 0.6667, 0.4484], ["Ga", 0.8333, 0.1667, 0.4484], ["N", 0.1667, 0.6667, 0.4358], ["N", 0.3333, 1.0, 0.4358], ["N", 0.1667, 0.1667, 0.4358], ["N", 0.3333, 0.5, 0.4358], ["N", 0.5, 0.8333, 0.4358], ["N", 0.5, 0.3333, 0.4358], ["N", 0.6667, 0.6667, 0.4358], ["N", 0.8333, 1.0, 0.4358], ["N", 0.6667, 0.1667, 0.4358], ["N", 0.8333, 0.5, 0.4358], ["N", 0.0, 0.8333, 0.4358], ["N", 1.0, 0.3333, 0.4358], ["Ga", 0.1667, 0.6667, 0.3974], ["Ga", 0.3333, 1.0, 0.3974], ["Ga", 0.1667, 0.1667, 0.3974], ["Ga", 0.3333, 0.5, 0.3974], ["Ga", 0.5, 0.8333, 0.3974], ["Ga", 0.5, 0.3333, 0.3974], ["Ga", 0.6667, 0.6667, 0.3974], ["Ga", 0.8333, 1.0, 0.3974], ["Ga", 0.6667, 0.1667, 0.3974], ["Ga", 0.8333, 0.5, 0.3974], ["Ga", 0.0, 0.8333, 0.3974], ["Ga", 1.0, 0.3333, 0.3974], ["N", 0.0, 0.5, 0.3849], ["N", 0.1667, 0.8333, 0.3849], ["N", 0.0, 0.0, 0.3849], ["N", 0.1667, 0.3333, 0.3849], ["N", 0.3333, 0.6667, 0.3849], ["N", 0.3333, 0.1667, 0.3849], ["N", 0.5, 0.5, 0.3849], ["N", 0.6667, 0.8333, 0.3849], ["N", 0.5, 0.0, 0.3849], ["N", 0.6667, 0.3333, 0.3849], ["N", 0.8333, 0.6667, 0.3849], ["N", 0.8333, 0.1667, 0.3849], ["Ga", 0.0, 0.5, 0.3465], ["Ga", 0.1667, 0.8333, 0.3465], ["Ga", 0.0, 0.0, 0.3465], ["Ga", 0.1667, 0.3333, 0.3465], ["Ga", 0.3333, 0.6667, 0.3465], ["Ga", 0.3333, 0.1667, 0.3465], ["Ga", 0.5, 0.5, 0.3465], ["Ga", 0.6667, 0.8333, 0.3465], ["Ga", 0.5, 0.0, 0.3465], ["Ga", 0.6667, 0.3333, 0.3465], ["Ga", 0.8333, 0.6667, 0.3465], ["Ga", 0.8333, 0.1667, 0.3465], ["N", 0.1667, 0.6667, 0.3339], ["N", 0.3333, 1.0, 0.3339], ["N", 0.1667, 0.1667, 0.3339], ["N", 0.3333, 0.5, 0.3339], ["N", 0.5, 0.8333, 0.3339], ["N", 0.5, 0.3333, 0.3339], ["N", 0.6667, 0.6667, 0.3339], ["N", 0.8333, 1.0, 0.3339], ["N", 0.6667, 0.1667, 0.3339], ["N", 0.8333, 0.5, 0.3339], ["N", 0.0, 0.8333, 0.3339], ["N", 1.0, 0.3333, 0.3339], ["H", 0.3333, 1.0, 0.3139], ["H", 0.1667, 0.1667, 0.3139], ["H", 0.3333, 0.5, 0.3139], ["H", 0.5, 0.8333, 0.3139], ["H", 0.6667, 0.6667, 0.3139], ["H", 0.6667, 0.1667, 0.3139], ["H", 0.8333, 0.5, 0.3139], ["H", 0.0, 0.8333, 0.3139], ["H", 1.0, 0.3333, 0.3139], ["Ga", 0.9971, 0.501, 0.9994], ["Ga", 0.1702, 0.8324, 0.9984], ["Ga", 0.0024, 0.0044, 0.0006], ["Ga", 0.1637, 0.3347, 0.0024], ["Ga", 0.3292, 0.6657, 0.0006], ["Ga", 0.3314, 0.1715, 0.0007], ["Ga", 0.5038, 0.5029, 0.0001], ["Ga", 0.6628, 0.8333, 0.002], ["Ga", 0.5001, 0.0022, 0.0004], ["Ga", 0.6608, 0.3339, 0.9999], ["Ga", 0.8338, 0.6692, 0.9996], ["Ga", 0.8293, 0.1725, 0.9985], ["N", 0.1644, 0.6676, 0.0133], ["N", 0.3328, 0.0035, 0.0116], ["N", 0.1657, 0.1696, 0.014], ["N", 0.3354, 0.5018, 0.0124], ["N", 0.4957, 0.8337, 0.013], ["N", 0.4978, 0.3354, 0.0135], ["N", 0.6688, 0.6694, 0.0135], ["N", 0.8325, 0.004, 0.0112], ["N", 0.6631, 0.1685, 0.0129], ["N", 0.8297, 0.5007, 0.0117], ["N", 0.0038, 0.8361, 0.0111], ["N", 0.9957, 0.333, 0.0131], ["Ga", 0.1661, 0.6668, 0.0509], ["Ga", 0.3331, 0.0003, 0.0504], ["Ga", 0.167, 0.1672, 0.0516], ["Ga", 0.3343, 0.5006, 0.0509], ["Ga", 0.4989, 0.8332, 0.0511], ["Ga", 0.5, 0.3337, 0.0511], ["Ga", 0.667, 0.6664, 0.0512], ["Ga", 0.8336, 0.0015, 0.0504], ["Ga", 0.6663, 0.1671, 0.0508], ["Ga", 0.8329, 0.4999, 0.0504], ["Ga", 0.001, 0.8334, 0.0503], ["Ga", 0.9987, 0.3332, 0.0509], ["N", 0.0, 0.5, 0.0635], ["N", 0.1667, 0.8333, 0.0635], ["N", 0.0, 0.0, 0.0635], ["N", 0.1667, 0.3333, 0.0635], ["N", 0.3333, 0.6667, 0.0635], ["N", 0.3333, 0.1667, 0.0635], ["N", 0.5, 0.5, 0.0635], ["N", 0.6667, 0.8333, 0.0635], ["N", 0.5, 0.0, 0.0635], ["N", 0.6667, 0.3333, 0.0635], ["N", 0.8333, 0.6667, 0.0635], ["N", 0.8333, 0.1667, 0.0635], ["Ga", 0.0, 0.5, 0.1019], ["Ga", 0.1667, 0.8333, 0.1019], ["Ga", 0.0, 0.0, 0.1019], ["Ga", 0.1667, 0.3333, 0.1019], ["Ga", 0.3333, 0.6667, 0.1019], ["Ga", 0.3333, 0.1667, 0.1019], ["Ga", 0.5, 0.5, 0.1019], ["Ga", 0.6667, 0.8333, 0.1019], ["Ga", 0.5, 0.0, 0.1019], ["Ga", 0.6667, 0.3333, 0.1019], ["Ga", 0.8333, 0.6667, 0.1019], ["Ga", 0.8333, 0.1667, 0.1019], ["N", 0.1667, 0.6667, 0.1144], ["N", 0.3333, 1.0, 0.1144], ["N", 0.1667, 0.1667, 0.1144], ["N", 0.3333, 0.5, 0.1144], ["N", 0.5, 0.8333, 0.1144], ["N", 0.5, 0.3333, 0.1144], ["N", 0.6667, 0.6667, 0.1144], ["N", 0.8333, 1.0, 0.1144], ["N", 0.6667, 0.1667, 0.1144], ["N", 0.8333, 0.5, 0.1144], ["N", 0.0, 0.8333, 0.1144], ["N", 1.0, 0.3333, 0.1144], ["Ga", 0.1667, 0.6667, 0.1528], ["Ga", 0.3333, 1.0, 0.1528], ["Ga", 0.1667, 0.1667, 0.1528], ["Ga", 0.3333, 0.5, 0.1528], ["Ga", 0.5, 0.8333, 0.1528], ["Ga", 0.5, 0.3333, 0.1528], ["Ga", 0.6667, 0.6667, 0.1528], ["Ga", 0.8333, 1.0, 0.1528], ["Ga", 0.6667, 0.1667, 0.1528], ["Ga", 0.8333, 0.5, 0.1528], ["Ga", 0.0, 0.8333, 0.1528], ["Ga", 1.0, 0.3333, 0.1528], ["N", 0.0, 0.5, 0.1653], ["N", 0.1667, 0.8333, 0.1653], ["N", 0.0, 0.0, 0.1653], ["N", 0.1667, 0.3333, 0.1653], ["N", 0.3333, 0.6667, 0.1653], ["N", 0.3333, 0.1667, 0.1653], ["N", 0.5, 0.5, 0.1653], ["N", 0.6667, 0.8333, 0.1653], ["N", 0.5, 0.0, 0.1653], ["N", 0.6667, 0.3333, 0.1653], ["N", 0.8333, 0.6667, 0.1653], ["N", 0.8333, 0.1667, 0.1653], ["Ga", 0.0, 0.5, 0.2037], ["Ga", 0.1667, 0.8333, 0.2037], ["Ga", 0.0, 0.0, 0.2037], ["Ga", 0.1667, 0.3333, 0.2037], ["Ga", 0.3333, 0.6667, 0.2037], ["Ga", 0.3333, 0.1667, 0.2037], ["Ga", 0.5, 0.5, 0.2037], ["Ga", 0.6667, 0.8333, 0.2037], ["Ga", 0.5, 0.0, 0.2037], ["Ga", 0.6667, 0.3333, 0.2037], ["Ga", 0.8333, 0.6667, 0.2037], ["Ga", 0.8333, 0.1667, 0.2037], ["N", 0.1667, 0.6667, 0.2163], ["N", 0.3333, 1.0, 0.2163], ["N", 0.1667, 0.1667, 0.2163], ["N", 0.3333, 0.5, 0.2163], ["N", 0.5, 0.8333, 0.2163], ["N", 0.5, 0.3333, 0.2163], ["N", 0.6667, 0.6667, 0.2163], ["N", 0.8333, 1.0, 0.2163], ["N", 0.6667, 0.1667, 0.2163], ["N", 0.8333, 0.5, 0.2163], ["N", 0.0, 0.8333, 0.2163], ["N", 1.0, 0.3333, 0.2163], ["H", 0.3333, 1.0, 0.2363], ["H", 0.1667, 0.1667, 0.2363], ["H", 0.3333, 0.5, 0.2363], ["H", 0.5, 0.8333, 0.2363], ["H", 0.6667, 0.6667, 0.2363], ["H", 0.6667, 0.1667, 0.2363], ["H", 0.8333, 0.5, 0.2363], ["H", 0.0, 0.8333, 0.2363], ["H", 1.0, 0.3333, 0.2363], ["O", 0.3253, 0.2103, 0.9654], ["Al", 0.4781, 0.3361, 0.9468], ["O", 0.0102, 0.5971, 0.7778], ["O", 0.5384, 0.2852, 0.797], ["O", 0.5585, 0.5496, 0.5874], ["O", 0.1965, 0.4469, 0.7959], ["O", 0.3821, 0.251, 0.8736], ["O", 0.4969, 0.2199, 0.9214], ["O", 0.0019, 0.1784, 0.9223], ["O", 0.2335, 0.9714, 0.8696], ["O", 0.0849, 0.9003, 0.6215], ["O", 0.7972, 0.8703, 0.9222], ["Nb", 0.3645, 0.606, 0.7869], ["Nb", 0.6893, 0.701, 0.9457], ["O", 0.0048, 0.9602, 0.8383], ["O", 0.187, 0.3295, 0.8433], ["O", 0.1981, 0.4924, 0.9198], ["O", 0.0096, 0.5007, 0.9646], ["Al", 0.5943, 0.4681, 0.795], ["Al", 0.3847, 0.4412, 0.6998], ["O", 0.9427, 0.1798, 0.818], ["Nb", 0.8792, 0.0212, 0.8376], ["O", 0.6583, 0.4783, 0.6464], ["Nb", 0.6652, 0.1476, 0.606], ["O", 0.1896, 0.0845, 0.9166], ["O", 0.7972, 0.3644, 0.674], ["Nb", 0.6726, 0.4547, 0.7263], ["Nb", 0.4444, 0.0959, 0.8022], ["Al", 0.0149, 0.7313, 0.6069], ["O", 0.5777, 0.7113, 0.6353], ["O", 0.3628, 0.5545, 0.7206], ["O", 0.8581, 0.7005, 0.5886], ["Al", 0.8042, 0.4535, 0.6463], ["O", 0.635, 0.2657, 0.7264], ["O", 0.9898, 0.5371, 0.5824], ["O", 0.9626, 0.593, 0.6308], ["O", 0.0986, 0.4187, 0.6183], ["O", 0.6323, 0.7983, 0.9665], ["O", 0.3512, 0.9379, 0.9145], ["Nb", 0.0566, 0.5357, 0.7457], ["O", 0.8015, 0.1468, 0.5861], ["O", 0.432, 0.7751, 0.6829], ["O", 0.5395, 0.5075, 0.9644], ["O", 0.7132, 0.1073, 0.7547], ["Al", 0.3378, 0.8054, 0.5984], ["O", 0.4388, 0.7395, 0.9209], ["O", 0.3427, 0.7672, 0.6309], ["O", 0.1821, 0.8016, 0.5871], ["O", 0.7057, 0.8895, 0.8261], ["O", 0.6169, 0.3135, 0.9643], ["Al", 0.1451, 0.9257, 0.8393], ["Al", 0.7899, 0.2068, 0.667], ["O", 0.7956, 0.1929, 0.9639], ["Nb", 0.3404, 0.7062, 0.7154], ["O", 0.3983, 0.5371, 0.8759], ["O", 0.0018, 0.0325, 0.584], ["Al", 0.0783, 0.3563, 0.821], ["Nb", 0.3683, 0.3857, 0.8537], ["O", 0.0442, 0.0522, 0.9654], ["O", 0.5319, 0.0138, 0.8209], ["O", 0.4309, 0.0193, 0.77], ["Nb", 0.6793, 0.6297, 0.6648], ["Nb", 0.3645, 0.842, 0.9437], ["O", 0.1646, 0.2004, 0.6336], ["Nb", 0.8291, 0.04, 0.9099], ["O", 0.9983, 0.3468, 0.7428], ["Nb", 0.3858, 0.5535, 0.9121], ["O", 0.2602, 0.6342, 0.7574], ["Al", 0.5447, 0.8636, 0.8142], ["Al", 0.2592, 0.4776, 0.6018], ["O", 0.7781, 0.1453, 0.7001], ["Nb", 0.9502, 0.5825, 0.8126], ["Nb", 0.15, 0.3392, 0.6545], ["O", 0.4866, 0.5416, 0.7829], ["O", 0.2355, 0.3427, 0.5819], ["O", 0.2153, 0.5336, 0.6682], ["O", 0.4921, 0.3926, 0.7153], ["O", 0.4914, 0.5686, 0.676], ["O", 0.8276, 0.6876, 0.9634], ["O", 0.3057, 0.649, 0.9642], ["O", 0.9615, 0.2428, 0.66], ["O", 0.8519, 0.051, 0.8733], ["O", 0.4667, 0.8709, 0.7302], ["Nb", 0.1592, 0.1965, 0.9436], ["O", 0.6802, 0.0647, 0.9161], ["O", 0.4956, 0.447, 0.8281], ["Nb", 0.3311, 0.0878, 0.8979], ["O", 0.6145, 0.2574, 0.5855], ["O", 0.9851, 0.4472, 0.8265], ["O", 0.504, 0.9832, 0.9635], ["O", 0.2684, 0.0341, 0.8161], ["O", 0.3458, 0.3648, 0.9279], ["O", 0.145, 0.6507, 0.7159], ["Nb", 0.6879, 0.7055, 0.6061], ["Nb", 0.3889, 0.6605, 0.6524], ["O", 0.1559, 0.3452, 0.9656], ["O", 0.2975, 0.1178, 0.5864], ["O", 0.4903, 0.9658, 0.5882], ["O", 0.2175, 0.8335, 0.9631], ["O", 0.0636, 0.7489, 0.8296], ["O", 0.3241, 0.6462, 0.5848], ["O", 0.7467, 0.6073, 0.6973], ["O", 0.803, 0.339, 0.6213], ["O", 0.7686, 0.5444, 0.8104], ["O", 0.6926, 0.8417, 0.5856], ["Al", 0.9731, 0.4595, 0.6116], ["O", 0.8725, 0.4734, 0.731], ["Nb", 0.6882, 0.2242, 0.9383], ["Nb", 0.7948, 0.2449, 0.7295], ["Nb", 0.144, 0.0739, 0.6073], ["O", 0.5826, 0.592, 0.9173], ["O", 0.6686, 0.4986, 0.7601], ["O", 0.8079, 0.3586, 0.9197], ["O", 0.5305, 0.832, 0.7802], ["Al", 0.5434, 0.9602, 0.7585], ["O", 0.338, 0.4859, 0.6319], ["Al", 0.1486, 0.4944, 0.9523], ["O", 0.8106, 0.7493, 0.6395], ["O", 0.6673, 0.1011, 0.6416], ["O", 0.2353, 0.3151, 0.6841], ["O", 0.4001, 0.6945, 0.8198]]}, "definitions": "The barrier for holes is the channel's valence edge less the insulator's, and that for electrons is the insulator's conduction edge less the channel's. By our own rule, the glass's valence edge passes over one filled level for every 20 anions, which in oxides usually puts it 0.2 to 0.7 eV under the highest, and with nitrogen can put it further. Its conduction edge passes over up to as many empty levels that are spread over fewer than ten atoms.", "run_times": ["r²SCAN and HSE06 on the channel's crystal (4 atoms): 11 s on 16 vCPUs (Intel Xeon).", "melt, quench and vibrations of the glass with PET-MAD, 6 runs (105 atoms): 887 to 981 s each on 4 vCPUs (Intel Xeon).", "r²SCAN relaxation of the glass in the DFT code, 6 runs (105 atoms): 125 to 718 s each on 16 vCPUs (AMD EPYC, Intel Xeon).", "levels of the glass in the DFT code, once with HSE06 and twice with dielectric-dependent PBE0, 6 runs (105 atoms): 216 to 379 s each on 16 vCPUs (AMD EPYC).", "melt and quench of the insulator on the channel with PET-MAD, 10 runs (289 atoms): 670 to 1,972 s each on 16 vCPUs (AMD EPYC, Intel Xeon).", "r²SCAN relaxation of the stack in the DFT code, 10 runs (379 atoms): 391 to 1,226 s each on 16 vCPUs (AMD EPYC, Intel Xeon)."]}